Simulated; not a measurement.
{"formula": "C6H4F2", "space_group": "P2_1/c", "property": "relaxed structure and formation energy", "method": {"name": "r²SCAN+rVV10", "program": "dft", "known_error": "On molecular and organic crystals with hydrogen in our tests, none with a Hubbard U, it put 14 formation energies 0.1 eV per atom below their measured enthalpies, and made volumes 5% too small, on average. Its competing phases and elements may have used any of our builds. Put on one zero, their energies agreed within 0.13 meV per atom in nine of ten, but about one magnetic run in fifty ended in another state."}, "notes": ["The hull is built from a list of measured and predicted phases of these elements, in the same method. Most of those were relaxed by a learned potential and then loosely by DFT, which in a few left the potential's cell as it was.", "The formation energy leaves out zero-point energy, which matters with so much hydrogen.", "The cohesive energy is relative to free atoms, and not to free molecules.", "An organic compound can lie far above the hull and still keep, since its bonds change only over high barriers.", "The groups are judged by their atoms' distances, and leave out bonds to metals.", "A label such as C1 counts that element's sites, in the structure's order.", "The formation energy is relative to graphite, H₂ molecules and F₂ molecules.", "In a crystal of molecules, the gap in r²SCAN+rVV10 was typically 35 to 45% narrower than by G₀W₀ in our tests."], "structure": {"cell": {"a": 7.273, "b": 5.77, "c": 12.164, "beta": 112.54}, "sites": [["C", "4e", 0.1582, 0.1676, 0.1683], ["C", "4e", 0.1708, 0.1932, 0.2849], ["C", "4e", 0.2304, 0.5314, 0.6341], ["C", "4e", 0.2552, 0.017, 0.3651], ["C", "4e", 0.316, 0.7081, 0.7157], ["C", "4e", 0.3267, 0.682, 0.831], ["H", "4e", 0.0926, 0.1954, 0.6044], ["H", "4e", 0.116, 0.1538, 0.8141], ["H", "4e", 0.2231, 0.549, 0.5439], ["H", "4e", 0.3742, 0.6358, 0.1915], ["F", "4e", 0.2661, 0.0323, 0.4779], ["F", "4e", 0.4036, 0.6508, 0.4123]], "relaxed_in": "r²SCAN+rVV10", "before_relaxation": {"source": "a measured one from the Crystallography Open Database", "space_group": "P2_1/c", "cell": {"a": 7.481, "b": 5.961, "c": 12.31, "beta": 112.35}, "sites": [["C", "4e", 0.1636, 0.1605, 0.1723], ["C", "4e", 0.1727, 0.1839, 0.2865], ["C", "4e", 0.2346, 0.5306, 0.6387], ["C", "4e", 0.2519, 0.0127, 0.3651], ["C", "4e", 0.3147, 0.7022, 0.7189], ["C", "4e", 0.3219, 0.6779, 0.8317], ["H", "4e", 0.105, 0.2249, 0.6194], ["H", "4e", 0.1219, 0.1841, 0.8113], ["H", "4e", 0.2216, 0.5495, 0.5642], ["H", "4e", 0.3688, 0.6624, 0.2008], ["F", "4e", 0.2601, 0.0264, 0.4765], ["F", "4e", 0.3952, 0.6584, 0.4116]]}}, "values": {"formation_energy_eV_per_atom": -0.35, "energy_above_hull_meV_per_atom": 263, "cohesive_energy_eV_per_atom": 5.13, "band_gap_eV": 4.61, "gap_is_direct": false, "least_direct_gap_eV": 4.62, "density_g_per_cm3": 1.61, "volume_Å3_per_atom": 9.82, "magnetic_order": "none", "covalent_groups_of_non_metals_per_formula_unit": {"C6H4F2": 1}, "dimensions_of_bonding": 0, "is_polar": false, "nearest_neighbours_Å": {"C–H": 1.08, "C–F": 1.34}, "neighbours": {"C1, C2, C3 and C5": "1 H at 1.08 Å and 2 C at 1.38 to 1.39 Å (C–C–C 119 to 120°)", "C4 and C6": "1 F at 1.34 to 1.35 Å and 2 C at 1.38 to 1.39 Å", "H1, H2, H3 and H4": "1 C at 1.08 Å", "F1 and F2": "1 C at 1.34 to 1.35 Å"}, "lowest_mixture_of_other_formulas": [{"formula": "C", "share_of_atoms": 0.458}, {"formula": "HF", "space_group": "Cmc2_1", "share_of_atoms": 0.333, "formation_energy_eV_per_atom": -1.678, "structure_is_from": "our own calculations"}, {"formula": "CH4", "space_group": "I-43m", "share_of_atoms": 0.208, "formation_energy_eV_per_atom": -0.258, "structure_is_from": "the Materials Project"}], "energy_above_that_mixture_meV_per_atom": 263}, "measured": ["The calculation began from the structure of COD 4116820 (doi:10.1021/ja981198e)."], "notes_on_the_results": {"notes": ["DFT reaches this structure both by itself and after a learned potential has taken the relaxation's first steps. No distortion of lower symmetry was looked for, except any that an order of spins or orbitals brings, so the crystal may be unstable against one.", "Its volume ends 7% smaller than in the measured structure from which it began. The calculation leaves out thermal and zero-point expansion.", "The strongest bonds, judged by their lengths, form separate C₆H₄F₂ groups, and the shortest contact between those is H–F at 2.50 Å. Between atoms other than H it is F–F at 2.69 Å.", "Another structure of this formula, in space group C2/c, made of separate C₆H₄F₂ molecules whose atoms are bonded differently, lies 11 meV per atom below the crystal. That structure has a formation energy of −0.361 eV per atom and 10.1 Å³ per atom, and is listed with 96 atoms in its primitive cell. On its own mesh of k-points, that structure's gap is 4.5 eV in r²SCAN+rVV10.", "No moments survive from a start with parallel spins.", "The band gap is indirect, from a point near k = (0.12, 0.19, 0.3) to a point near k = (0.5, 0.42, 0). The least direct gap lies at a point near k = (0.5, 0.42, 0). Here k is in the reciprocal axes of the conventional cell."]}, "run_times": {"relaxation_and_ground_state": ["The learned potential PET-MAD, first guess at the structure, which DFT may not use (48 atoms): 14 s on 4 vCPUs (AMD EPYC).", "r²SCAN+rVV10 single point, 2 runs (48 atoms, 18 k-points, spin-polarised): 5 s each on 16 vCPUs (AMD EPYC).", "r²SCAN+rVV10 relaxation, 4 runs (48 atoms): from 8 s (12 k-points, 8 steps) to 10 s (18 k-points, 12 steps) on 16 vCPUs (AMD EPYC), summing to 34 s.", "r²SCAN+rVV10 single point with band energies, 3 runs (48 atoms, 24 k-points): from 8 s (bands at 65 k-points) to 23 s (bands at 27 k-points) on 16 vCPUs, summing to 51 s.", "Together these used 26 vCPU-minutes."]}}